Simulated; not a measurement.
{"formula": "K2CdO2", "space_group": "Pbcn", "property": "point defect", "of": {"defect": "Cl on O's site"}, "method": {"name": "r²SCAN supercell at one k-point, searched from several starting structures in PBEsol, relaxed in VASP, given its energies by single points in our DFT code, corrected for its size, and set against HSE06's band edges", "program": "VASP 6.6.1 for the supercells' structures, with our DFT code for their energies, our DFT code for the band edges and the permittivity, and pydefect 0.10.1 for the correction", "known_error": "Twenty donors' levels were 0.15 eV from measured ones on average, but the seven deeper than 0.1 eV were 0.4 off and the worst 1.4; formation energies were 0.5 eV off for Schottky and Frenkel pairs, nearly all in halides, and a like calculation of neutral oxygen vacancies was 0.8 eV off. All those tests but the oxygen vacancies' had VASP's energies for the supercells, and not our DFT code's. The cells weren't relaxed again in our DFT code, which would usually change the energies only slightly."}, "notes": ["Charges from +1 to −1 were calculated, in a supercell of 80 atoms whose images lie 12.3 Å apart. There, at one mean-value k-point, away from Γ, VASP relaxed eleven defect structures with PBEsol, and then, with r²SCAN, the best at each charge that the defect held. A relaxation stops, often at its first step in the second functional, once it is predicted to gain under 4 meV more in the first or 8 meV in the second, and that gain is counted. One that runs out of steps may have up to 50 meV left. The size correction (after Kumagai and Oba) uses a static permittivity of 8.4 to 11.5 by axis.", "The remaining notes are on the crystal's structure and ground state.", "The gap of an oxide of Zn, Cd, In or tetravalent Sn in r²SCAN is often half the real one."], "caution": "Some of these results are doubtful; see the notes after them.", "structure": {"cell": {"a": 9.974, "b": 6.173, "c": 6.196}, "sites": [["K", "8d", 0.1554, 0.102, 0.1087], ["Cd", "4c", 0, 0.5388, 0.25], ["O", "8d", 0.0992, 0.3003, 0.4794]], "relaxed_in": "r²SCAN", "starting_structure": "a measured one from the Crystallography Open Database"}, "values": {"host_band_gap_eV": 2.73, "stable_charges": [1, 0], "transition_levels": [{"charges": "+1/0", "above_valence_band_eV": 2.67, "below_conduction_band_eV": 0.06, "kind": "shallow donor"}], "formation_energy_with_fermi_level_at_valence_band_top_eV": {"+1": -0.67, "0": 2.0, "-1": 5.33}, "formation_energy_with_fermi_level_in_mid_gap_eV": 0.7, "growth_for_these_energies": {"favours_the_defect": "most", "chemical_potentials_from_elements_at_0_K_eV": {"Cl": -3.73, "O": -2.48}, "in_equilibrium_with": ["solid KCd₁₃ from the Materials Project", "solid CdO from the Materials Project", "solid KCl from the Materials Project"]}}, "ground_state": {"method": "r²SCAN", "program": "our DFT code", "energy_above_hull_meV_per_atom": 0, "magnetic_order": "none"}, "notes_on_the_results": {"notes": ["Aligned by the mean electrostatic potential, HSE06's valence-band top lies 0.67 eV below r²SCAN's, and its conduction-band bottom 0.25 eV above r²SCAN's, whose gap is 1.81 eV with the supercell's settings. Unless it is said below, a deep level stays put while those edges move, so its depth changes by that edge's shift.", "The formation energies and levels are from single points in our DFT code with r²SCAN, at the same k-point, on the structures that VASP relaxed: the perfect cell's and the defect's at charges of +1 and −1. The elements' energies are our DFT code's too, as the chemical potentials are. The structures, the spins, the orbitals that decide which states count and the band masses are VASP's. So are r²SCAN's own gap and band edges above.", "The level (+1/0) is shallow: no deeper state of its electron was found by a search that began in PBEsol, and a hydrogen-like model with a calculated band mass of 0.41 free-electron masses binds it by roughly 0.058 eV. No negative state was found to be stable in the gap (though the crossing (+1/−1) lies only 0.27 eV inside the conduction band).", "At a charge of +1, it has 2 Cd at 2.65 to 2.82 Å and 4 K at 2.90 to 3.21 Å, where O had 2 Cd at 2.19 to 2.27 Å and 4 K at 2.65 to 2.87 Å.", "At a charge of −1 it or the atoms near it can rearrange, but the best such structure that was found misses being stable by 0.60 eV where it comes nearest: it has 4 K at 2.81 to 3.07 Å, 2 Cd at 3.00 Å and 1 O at 3.23 Å, where O had 2 Cd at 2.19 to 2.27 Å and 4 K at 2.65 to 2.87 Å (of which 1 K is now 3.86 Å away and 1 Cd is now 3.47 Å away), and lies 1.4 Å off the site, and one K atom has moved 0.9 Å away from the defect's site.", "At a charge of −1 the extra electrons spread widely from each of the search's usual starting structures that settled in PBEsol, whose conduction band lies too low. So four distorted starting structures were relaxed again at a k-point where that band lies 0.61 eV higher. The lowest structure that kept those electrons localised was relaxed in r²SCAN at the usual k-point, and kept them there too.", "Cl₂ and O₂ are taken as no richer than at 1000 K and 1 bar, and all else is at 0 K. With the Fermi level less than 0.67 eV above the valence-band top its energy is below zero, so it would form until it had pushed the Fermi level back. The supercell's shape and volume were held, and the strain around this Cl reaches its images, so the formation energies may be too high or too low.", "Only the nearest neighbours are listed, so longer bonds may be left out. HSE06 often makes so wide a gap too narrow, by a few tenths of an eV or, in the widest, by over 2 eV, so levels may lie further from one edge or both than is given, and one just inside the true gap may be missed. The edges' error also passes into the formation energies of charged states, and of those with a shallow or localised carrier.", "The remaining notes are on the crystal's structure and ground state.", "Learned potentials relaxed some other structures of this formula and put them higher, and DFT didn't calculate them, so one may still be lower."]}, "run_times": {"this_property": ["Our DFT code, r²SCAN single point (20 atoms, 24 k-points): 21 s on 4 vCPUs (Intel Xeon).", "Our DFT code, HSE06 single point (20 atoms, 24 k-points): 69 s on 16 vCPUs (AMD EPYC).", "Our DFT code, r²SCAN single point with band energies (20 atoms, 75 k-points, bands at 4 k-points): 37 s on 4 vCPUs (Intel Xeon).", "Our DFT code, r²SCAN DFPT Γ-point phonons, permittivity and Born charges with their ground state (20 atoms, 36 k-points, further k-points of its own for the field's response): 97 s on 16 vCPUs (AMD EPYC).", "pydefect, finite-size charge corrections, 11 runs: 2 s each on 4 vCPUs (AMD EPYC), summing to 22 s.", "Our DFT code, r²SCAN single point, 3 runs (80 atoms, 1 k-point): from 44 s to 1.9 min (charged cell) on 4 vCPUs (Intel Xeon), summing to 4.6 min.", "Its runs, timed or not, include those on the perfect crystal, and any on an element, but not those behind its hull of competing phases."]}}